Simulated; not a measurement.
{"material": "amorphous Si₀.₇Ca₀.₃O₁.₀₃N₀.₄₄ on GaN", "family": "amorphous insulators on GaN and silicon carbide", "design": {"channel": "GaN", "host": "Si", "guest": "Ca", "share": 0.3, "nitrogen": 0.3}, "what": "band alignment of amorphous Si₀.₇Ca₀.₃O₁.₀₃N₀.₄₄ on GaN(0001)", "method": "The line-up is the mean of 10 stacks in r²SCAN, and the insulator's edges are the median of 6 vibrating cells in dielectric-dependent PBE0. All were quenched with the learned potential PET-MAD. The channel's edges are HSE06's, with spin–orbit coupling. The code is our DFT code, but for the channel's lattice and spin–orbit shift and the permittivity, which are VASP's. The interfaces are abrupt, with no interlayer. A stack has a gap if r²SCAN gives it over 0.3 eV at its one k-point. The others are averaged in, and the barriers are unsound if they are the majority. The optical permittivity is from r²SCAN in VASP.", "check_against_measurements": {"summary": "Barriers for holes were compared with 18 photoemission values from three groups, mostly of simple oxides on GaN. A change of insulator within one group's values was 0.63 eV off, against 1.03 eV for predicting no change, but among the metal oxides alone it was hardly better than predicting no change. Barriers for electrons failed the same check (1.6 eV off, no better than no change), and oxynitrides, the interface's own dipole and the other properties are unchecked.", "properties": {"barrier for holes": {"bar": "missed, with an error in a change of 0.63 eV, where 0.5 was allowed and predicting no change gives 1.03", "least_change_taken_as_resolved": "0.65 eV"}}, "failed": {"barrier for electrons": "an error in a change of 1.63 eV, against a bar of 0.50 and 1.60 for predicting no change"}}, "known_limit": "Against 12 measured cases on GaN and SiC, ten of this method's conduction edges were within about 0.8 eV, as often high as low. MgO's was about 3 eV too low, and that of an oxide of Al and Ti 1.5 eV too high. So a change in the barrier for electrons between insulators was no better than predicting none.", "caveats": ["By our own rule, a cell is partly crystallised if its cations' strongest Bragg peak is over half a perfect crystal's. Glassy ones have 0.15 to 0.4 of it, and some lie between.", "The hybrid's gaps of these glasses can miss those of real films by about 2 eV either way. Silica's is 9.9 eV against a measured 8.9 (Afanas'ev and Stesmans, 2000), and MgO's barriers on GaN are 2.3 eV for holes and 0.1 for electrons, against a measured 1.2 and 2.8 (Supardan and colleagues, 2019)."], "against_photoemission": "This very pair wasn't compared. In the check's SiO₂ on GaN, the barrier for holes is within 0.1 eV of the median of 2 series of measurements (whose values span 1.2 eV). Nitrogen moves the valence edge, and this design may miss by another amount.", "percent_of_stacks_with_a_gap": 80.0, "channel_gap_ev": 3.154, "values": {"electron_barrier_ev": 2.752, "hole_barrier_ev": 0.478, "insulator_gap_ev": 6.384, "density_g_cm3": 2.612, "optical_permittivity": 2.79}, "standard_errors_of_sampling": {"electron_barrier_ev": 0.22, "hole_barrier_ev": 0.207, "insulator_gap_ev": 0.131, "density_g_cm3": 0.04, "optical_permittivity": 0.034}, "partly_crystallised_but_counted_with_the_rest": {"stacks": "0 of 10", "cells_of_the_glass": "0 of 6"}, "definitions": "The barrier for holes is the channel's valence edge less the insulator's, and that for electrons is the insulator's conduction edge less the channel's. By our own rule, the glass's valence edge passes over one filled level for every 20 anions, which in oxides usually puts it 0.2 to 0.7 eV under the highest, and with nitrogen can put it further. Its conduction edge passes over up to as many empty levels that are spread over fewer than ten atoms.", "run_times": ["r²SCAN and HSE06 on the channel's crystal in our DFT code (4 atoms): 11 s on 16 vCPUs (Intel Xeon).", "melt, quench and vibrations of the glass with PET-MAD, 6 runs (124 atoms): 1,446 to 1,558 s each on 4 vCPUs (Intel Xeon).", "r²SCAN relaxation of the glass in our DFT code, 6 runs (124 atoms): 259 to 602 s each on 16 vCPUs (Intel Xeon).", "levels of the glass in our DFT code, once with HSE06 and twice with dielectric-dependent PBE0, 6 runs (124 atoms): 374 to 1,084 s each on 16 vCPUs (Intel Xeon).", "melt and quench of the insulator on the channel with PET-MAD, 10 runs (300 atoms): 548 to 1,594 s each on 16 vCPUs (AMD EPYC, Intel Xeon).", "r²SCAN relaxation of the stack in our DFT code, 10 runs (390 atoms): 411 to 1,501 s each on 16 vCPUs (Intel Xeon)."]}